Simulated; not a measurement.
{"formula": "CsTa3O6(SeO3)2", "space_group": "P-3m1", "property": "the band gap in LAK, TASK, mTASK or HLE17, semilocal stand-ins for a hybrid", "method": {"name": "a meta-GGA made for gaps, starting from the crystal as relaxed in r²SCAN", "program": "VASP 6.6.1", "settings": {"functional": "mTASK"}, "run_in": "mTASK", "in_general": "Each meta-GGA is self-consistent on the ground state's structure and magnetic order, without spin–orbit coupling. In our tests against measured gaps, mean errors for s–p semiconductors and wide-gap insulators were: TASK +0.1 and −0.5 eV, mTASK +0.4 and +0.5, LAK −0.2 and −2.4, HLE17 −0.3 and −1.7, and r²SCAN −0.6 and −2.5. All were low for oxides with empty d shells, and TASK averaged −0.7 in oxides and fluorides. VASP gives the levels, and our own scripts find the band edges. Any check in GPAW calls Libxc through a wrapper of our own for LAK and HLE17, and makes some of its PAW files afresh."}, "structure": {"cell": {"a": 5.549, "c": 10.662}, "sites": [["Cs", "1a", 0, 0, 0], ["Ta", "1b", 0, 0, 0.5], ["Ta", "2d", "1/3", "2/3", 0.3016], ["Se", "2d", "1/3", "2/3", 0.7501], ["O", "6i", 0.1658, 0.8342, 0.3918], ["O", "6i", 0.4925, 0.5075, 0.8233]], "relaxed_in": "r²SCAN", "starting_structure": "a measured one from the Crystallography Open Database"}, "values": {"band_gap_in_mTASK_in_eV": 3.95, "excess_of_the_least_direct_gap_over_the_band_gap_in_mTASK_in_eV": 0}, "notes_on_the_results": {"notes": ["Band gap in mTASK, by VASP, on the structure that r²SCAN gave: 3.95 eV, direct, at Γ.", "Band gap in r²SCAN itself, by our DFT code in the ground state: 3.16 eV, direct, at Γ."]}, "run_times": {"this_calculation": ["VASP, mTASK ground state and band-edge search (18 atoms, 48 k-points): 3.9 min on 16 vCPUs (AMD EPYC)."]}}